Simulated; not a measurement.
{"formula": "Er6Ni2Ga", "space_group": "Immm", "property": "Bader charges", "method": {"name": "r²SCAN, with Bader's analysis of the density", "program": "our DFT code", "known_error": "In our tests on ten compounds of lanthanides with 4f in the core, our DFT code's charge on the lanthanide was 0.03 to 0.08 e higher than VASP's, and no other element's differed by more."}, "notes": ["Sites are numbered by element in the order of the structure's list, and are given only where an element's atoms differ by 0.05 e or more.", "A Bader charge is not an oxidation state: in a salt it's usually smaller, and in an alloy it also counts how the atoms share the space.", "Our own script averages the atoms' charges, and gives any maximum of the density on a bond between two like atoms of a non-metal or metalloid to those atoms.", "Electrons between the atoms, as in an electride, count as an atom's unless the density has a maximum there.", "The remaining notes are on the crystal's structure and ground state.", "Er is calculated as trivalent, with its 4f electrons held in the core, so their moment and levels are left out. Its PAW file is pslibrary's, regenerated with an added f projector that was set by agreement with VASP."], "structure": {"cell": {"a": 9.156, "b": 9.447, "c": 9.737}, "sites": [["Er", "8l", 0, 0.3031, 0.2352], ["Er", "8m", 0.1939, 0, 0.1727], ["Er", "8n", 0.2841, 0.3204, 0], ["Ni", "4g", 0, 0.1507, 0], ["Ni", "4i", 0, 0, 0.3781], ["Ga", "2b", 0, 0.5, 0.5], ["Ga", "2d", 0.5, 0, 0.5]], "relaxed_in": "r²SCAN", "starting_structure": "a calculated one from the Materials Project"}, "values": {"mean_charges_e": {"Er": 0.98, "Ni": -1.87, "Ga": -2.12}, "charges_of_unlike_sites_e": {"Er1": 0.77, "Er2": 1.06, "Er3": 1.09, "Ga1": -2.26, "Ga2": -1.98}, "mean_basin_volumes_Å3": {"Er": 21.4, "Ni": 23.9, "Ga": 34.6}}, "ground_state": {"method": "r²SCAN", "program": "our DFT code", "energy_above_hull_meV_per_atom": 0, "magnetic_order_without_4f_moments": "none"}, "run_times": {"this_property": ["Our DFT code, r²SCAN single point with Bader charges (18 atoms, 6×6×6 k-mesh): 37 s on 16 vCPUs (AMD EPYC)."]}}